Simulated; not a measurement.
{"formula": "Fe3Cr2V(PO4)6", "space_group": "P1", "property": "band gap", "method": {"name": "HSE06, without phonons or spin–orbit coupling", "program": "dft", "known_error": "In our tests on 44 magnetic insulators of 3d metals, HSE06 missed the measured gap, mostly an edge of absorption, by 0.7 eV on average, and was usually too wide."}, "notes": ["HSE06 can hold up moments and open a false gap in a compound that is really a metal, as many with one d electron or a mixed valence are.", "Coordinates of k are in the reciprocal axes of the conventional cell.", "The remaining notes are on the crystal's structure and ground state.", "r²SCAN+U can choose the wrong magnetic order, or give one to a crystal that really has none.", "With a U, an order of the d orbitals can distort a crystal far more than it really does."], "caution": "The crystal's structure or ground state is in some doubt; see the notes after the results.", "values": {"band_gap_eV": 2.45, "gap_type": "direct", "valence_top_at": "zone-boundary point k = (0.5, 0, 0.5)", "conduction_bottom_at": "zone-boundary point k = (0.5, 0, 0.5)", "least_direct_gap_eV": 2.45, "sizes_of_the_largest_moments_within_atomic_spheres_μB": {"Fe": 4.01, "Cr": 2.54, "V": 1.49}}, "structure": {"cell": {"a": 8.287, "b": 8.296, "c": 8.31, "alpha": 61.94, "beta": 62.08, "gamma": 62.04}, "sites": [["Fe", "1a", 0, 0, 0], ["Fe", "1a", 0.2074, 0.2087, 0.2071], ["Fe", "1a", 0.5009, 0.5008, 0.4999], ["Cr", "1a", 0.3533, 0.3544, 0.3531], ["Cr", "1a", 0.8538, 0.8542, 0.8552], ["V", "1a", 0.7093, 0.7133, 0.7129], ["P", "1a", 0.1046, 0.402, 0.8027], ["P", "1a", 0.3046, 0.9029, 0.6038], ["P", "1a", 0.4023, 0.805, 0.1058], ["P", "1a", 0.604, 0.3058, 0.9025], ["P", "1a", 0.8036, 0.105, 0.4015], ["P", "1a", 0.9026, 0.6041, 0.3048], ["O", "1a", 0.0279, 0.2484, 0.846], ["O", "1a", 0.1003, 0.917, 0.7577], ["O", "1a", 0.108, 0.4501, 0.2891], ["O", "1a", 0.1789, 0.3578, 0.9585], ["O", "1a", 0.2481, 0.85, 0.0288], ["O", "1a", 0.2578, 0.4169, 0.5991], ["O", "1a", 0.2919, 0.1072, 0.45], ["O", "1a", 0.3467, 0.748, 0.5296], ["O", "1a", 0.3592, 0.9596, 0.1808], ["O", "1a", 0.4159, 0.6004, 0.2584], ["O", "1a", 0.4502, 0.2913, 0.1068], ["O", "1a", 0.4598, 0.8575, 0.6802], ["O", "1a", 0.5288, 0.3484, 0.7479], ["O", "1a", 0.5995, 0.2582, 0.4164], ["O", "1a", 0.6072, 0.7916, 0.9527], ["O", "1a", 0.6771, 0.4624, 0.8593], ["O", "1a", 0.7485, 0.5289, 0.3447], ["O", "1a", 0.7579, 0.101, 0.9165], ["O", "1a", 0.7892, 0.9502, 0.6066], ["O", "1a", 0.8476, 0.0298, 0.2471], ["O", "1a", 0.8577, 0.6776, 0.4598], ["O", "1a", 0.9174, 0.7582, 0.0994], ["O", "1a", 0.9501, 0.6069, 0.7901], ["O", "1a", 0.9595, 0.1779, 0.3603]], "relaxed_in": "r²SCAN+U (U = 2.5 eV on Fe, 1 eV on Cr and 1 eV on V)", "starting_structure": "a calculated one from the Materials Project"}, "ground_state": {"method": "r²SCAN+U", "program": "dft", "energy_above_hull_meV_per_atom": 46, "band_gap_eV": 1.1, "magnetic_order": "ferrimagnetic"}, "notes_on_the_results": {"notes": ["Both edges belong to the minority spin.", "The valence bands are as high at the zone-boundary point k = (0.5, 0.5, 0), to within 0.01 eV.", "The conduction bands are as low at the zone-boundary point k = (0.5, 0.5, 0.5), to within 0.01 eV.", "The remaining notes are on the crystal's structure and ground state.", "The crystal's structure is within 0.1 Å of space group R3.", "The crystal's relaxation began in space group R3 with 36 atoms in the primitive cell, and didn't keep that symmetry."]}, "run_times": {"this_property": ["HSE06 single point with band energies (36 atoms, 3×3×3 k-mesh, bands at 8 k-points, spin-polarised): 5.6 min on 16 vCPUs (AMD EPYC)."]}}